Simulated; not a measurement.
{"formula": "Cu2GeS3", "space_group": "Cc", "property": "point defect", "of": {"defect": "Mg on Cu's site", "site": ["Cu", "4a", 0, 0.0848, 0]}, "method": {"name": "r²SCAN supercell at one k-point, searched from several starting structures in PBEsol, corrected for its size, and set against HSE06's band edges", "program": "VASP 6.6.1, with our DFT code for the band edges and the permittivity, and pydefect 0.10.1 for the correction", "known_error": "Twenty donors' levels were 0.15 eV from measured ones on average, but the seven deeper than 0.1 eV were 0.4 off and the worst 1.4; formation energies were 0.5 eV off for Schottky and Frenkel pairs, nearly all in halides, and a like calculation of neutral oxygen vacancies was 0.8 eV off."}, "notes": ["Only the nearest neighbours are listed, so longer bonds may be left out.", "The remaining notes are on the crystal's structure and ground state.", "r²SCAN puts Cu's and Ag's filled d levels too high, so such a compound's gap is typically 0.6 to 1.1 eV too narrow, and can close."], "caution": "Some of these results are doubtful; see the notes after them.", "values": {"host_band_gap_eV": 1.19, "stable_charges": [1, 0], "further_charges_may_be_stable": true, "transition_levels": [{"charges": "+1/0", "above_valence_band_eV": null, "below_conduction_band_eV": null}], "formation_energy_with_fermi_level_at_valence_band_top_eV": {"+1": 0.23, "0": null, "-1": 2.78}, "formation_energy_with_fermi_level_in_mid_gap_eV": 0.82, "growth_for_these_energies": {"favours_the_defect": "most", "chemical_potentials_from_elements_at_0_K_eV": {"Mg": -2.88, "Cu": -0.35}, "in_equilibrium_with": ["the phases into which the crystal would decompose, in its place", "elemental Ge", "solid Cu₅Ge₂S₇ (structure by analogy)", "solid Mg₂GeS₄ from the Materials Project"]}}, "structure": {"cell": {"a": 6.423, "b": 11.211, "c": 6.443, "beta": 109.05}, "sites": [["Cu", "4a", 0, 0.0848, 0], ["Cu", "4a", 0.0043, 0.2521, 0.4993], ["Ge", "4a", 0.02, 0.4126, 0.0186], ["S", "4a", 0.3796, 0.0824, 0.1328], ["S", "4a", 0.3807, 0.2471, 0.6259], ["S", "4a", 0.384, 0.4155, 0.1243]], "relaxed_in": "r²SCAN", "starting_structure": "a calculated one from the Materials Project"}, "ground_state": {"method": "r²SCAN", "program": "our DFT code", "energy_above_hull_meV_per_atom": 9, "magnetic_order": "none"}, "notes_on_the_results": {"notes": ["Charges from +1 to −1 were calculated, in a supercell of 48 atoms whose images lie 9.8 Å apart. There, at one mean-value k-point, away from Γ, VASP relaxed nine defect structures with PBEsol, and then, with r²SCAN, the best at each charge that the defect held. A relaxation stops, often at its first step in the second functional, once it is predicted to gain under 4 meV more in the first or 8 meV in the second, and that gain is counted. One that runs out of steps may have up to 50 meV left. The size correction (after Kumagai and Oba) uses a static permittivity of 10.9 to 13.5 by axis, from our DFT code's perturbation theory with r²SCAN. That functional gives this crystal a direct gap of only 0.43 eV, so the permittivity is a rough one, from a coarse k-mesh that avoids the points of high symmetry. Of two sites it is on the one that is lowest at a charge of +1, by 0.02 eV in PBEsol. Its other charges were started only there, and on another site its levels may differ.", "Aligned by the mean electrostatic potential, HSE06's valence-band top lies 0.62 eV below r²SCAN's, and its conduction-band bottom 0.12 eV above r²SCAN's, whose gap is 0.45 eV with the supercell's settings. Unless it is said below, a deep level stays put while those edges move, so its depth changes by that edge's shift.", "The level (+1/0) isn't settled: at a charge of 0, the search for a trapped electron found only one that has at most a quarter of its orbital on any one atom, and whose depth this method can't give. It isn't known whether the defect can turn negative.", "At a charge of +1, it has 4 S at 2.39 to 2.45 Å, where Cu had 4 S at 2.28 to 2.31 Å.", "At a charge of −1 it or the atoms near it can rearrange, but the best such structure that was found misses being stable by 0.18 eV where it comes nearest: it has 4 S at 2.33 to 2.47 Å, where Cu had 4 S at 2.28 to 2.31 Å.", "These energies put the crystal 9 meV per atom above its competing phases of other formulas, which is within the functional's error, so it is taken as level with them, which narrows the chemical potentials' range or fixes them.", "These further numbers aren't settled. At a charge of 0 the search for a trapped electron found one that is bound by 0.02 eV, but only 21% of it lies on its leading atom. The distortion that traps the electron costs 0.37 eV, so that its light would peak at 0.81 eV.", "These numbers aren't settled, and are only for information. With the Fermi level at the valence-band top, the formation energy came out at 1.41 eV or less at a charge of 0. A bound isn't a run's energy, but that of the next charge with a weakly bound carrier added."]}, "run_times": {"this_property": ["Our DFT code, r²SCAN single point (12 atoms, 36 k-points): 11 s on 4 vCPUs (AMD EPYC).", "Our DFT code, HSE06 single point with band energies (12 atoms, 80 k-points, bands at 3 k-points): 2.4 min on 16 vCPUs (AMD EPYC).", "Our DFT code, r²SCAN single point with band energies (12 atoms, 100 k-points, bands at 4 k-points): 19 s on 4 vCPUs (AMD EPYC).", "Our DFT code, r²SCAN DFPT permittivity and Born charges with their ground state (12 atoms, 36 k-points): 2.9 min on 16 vCPUs (AMD EPYC).", "Our DFT code, r²SCAN DFPT Γ-point phonons with their ground state (12 atoms, 36 k-points): 16 min on 16 vCPUs (AMD EPYC).", "pydefect, finite-size charge corrections, 12 runs: 2 to 4 s each on 4 vCPUs (AMD EPYC), summing to 37 s.", "Its runs, timed or not, include those on the perfect crystal, and any on an element, but not those behind its hull of competing phases."]}}